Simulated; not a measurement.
{"property": "XPS core-level shifts at a defect", "host": "α-quartz SiO₂", "formula": "SiO2", "space_group": "P3_221", "defect": "As on a site of Si next to F on a site of O", "symbol": "As_Si–F_O(-2)", "charge": -2, "series": ["Core-level shifts of As in α-quartz SiO₂", "Core-level shifts of F in α-quartz SiO₂", "Core-level shifts of the host's atoms around a guest on a site of Si next to F on a site of O in α-quartz SiO₂"], "method": "Every value is calculated by DFT, and not measured, in the plane-wave PAW program VASP 6.6.1. The cell has 144 sites, on a lattice from r²SCAN in our DFT code, with one mean-value k-point, a cutoff of 410 eV and the PAW files As_GW, F, O and Si_GW. The start is the lowest state of this charge in an earlier search of many sites, shapes and spins, in r²SCAN and HSE06. Its relaxation is in the meta-GGA r²SCAN, as a closed shell. That state's bonds, charges and core levels are used to choose at most three atoms, within 5.5 Å of the defect. On that structure, r²SCAN, the screened hybrid HSE06 and the GGA PBEsol give each one's binding energy as the difference of two total energies (ΔSCF), without and with a whole core hole. Its electron leaves the cell, the valence electrons relax, and the atoms and the other core electrons are held. The hole has no spin, and there is no spin–orbit coupling. Such an energy holds a constant of the PAW file, so only its shift is given, from a reference in the same supercell. Our own code aligns each cell with the perfect one by its far atoms' core levels, and takes out the potential of a charged defect's images, as Kumagai and Oba's point charges (Phys. Rev. B 89, 195205) in the crystal's calculated static permittivity. Bader charges are from critic2, with the smooth valence density summed in the whole density's basins, so they can differ from all-electron ones. The warm-ups start from neutral atoms' density, which in a charged cell draws a harmless warning from VASP's mixer (BRMIX).", "definitions": "A positive shift is to a higher binding energy. It's that between two peaks of one sample, with one Fermi level, in the limit of few defects. A defect that moves the Fermi level also moves all the peaks together, which isn't counted. A charged defect's own potential is counted, with no screening by free carriers or by a nearby defect of the other sign. The initial-state part is from the Kohn–Sham core level in the ground state, and the screening part is the rest, which is negative where the electrons screen the hole better than at the reference. The final state is the one that an SCF with a closed shell reached, and there are no satellites, widths or intensities. Few atoms lie beside a dilute defect, so a shift doesn't show that its peak could be seen. A small v is a vacancy.", "lab_check": "This method missed its lab check, whose mark was a mean miss of 25%. On 36 shifts of a host's atom with one or two known bonds changed, r²SCAN's mean miss was 0.63 eV, or 56% of the measured shifts' mean size (59% in HSE06 and 52% in PBEsol). Of the 34 that were measured at 0.3 eV or more, it gave 33 the right sign and 1 almost no shift, but it gave the smaller shift of Si–H in silicon the wrong sign. All are lines of O, C, Si, Ge or As, so no metal's line was checked, and none was measured at a lone defect in a bulk crystal. They are of the same bond at a surface, at an interface or in a film, where its strain, screening and charge differ. Our shift was too large in 13 of the 14 where our defect was charged (mostly O–H), and too small in 15 of the 22 where it was neutral. On 6 shifts between two forms of a guest, mostly in heavily doped or implanted samples, r²SCAN's mean miss was 2.55 eV (89%), with every sign right. Most of that miss is from two shifts in SiO₂ between forms of opposite charge, which it made about 2.5 times too large.", "known_error": "In our tests in r²SCAN, a cell about twice as large moved 35 shifts at 16 charged defects by a mean 0.02 eV (1.5% of their mean size) and at most 0.08, and 12 shifts at 6 neutral ones by a mean 0.04 eV (6%) and at most 0.15, at a deep defect in silicon. A cutoff of 600 eV with harder PAW files for the light elements moved 20 shifts by a mean 0.01 eV (0.7%). Like atoms' core levels in the perfect cells differ by up to 0.04 eV, and mostly by under 0.01, so a shift of under 0.1 eV means little. Searching 61 defects again, with three times the random moves, found a lower state at 7 of their 183 stable charges (4%).", "notes": ["This PAW file for As freezes the shallow 3d shell that holds the hole, which can put its shifts off, above all beside O or F. ", "In our tests on a few gas molecules, the frozen core of this PAW file for Si made Si 2p shifts about 10% larger than all-electron ΔSCF's in PySCF with bonds to F or Cl, and about 20% with bonds to O."], "lines": [{"line": "As 3d", "atom": "As2", "which": "the defect's own As", "neighbours_in_r²SCAN": "2 O at 1.83 Å and 1 Si at 2.50 Å", "Bader_charge_in_r²SCAN_e": 0.93, "against": "the line of As_Si(+1) in the same crystal", "shift_eV": {"r²SCAN": -6.29, "HSE06": -6.28, "PBEsol": -5.91}, "agreement_between_methods": "The three methods agree on the sign. They span 0.38 eV, or 6% of their mean size.", "parts_in_r²SCAN_eV": {"initial_state": -6.46, "screening": 0.17}, "alignment_and_images_included_in_r²SCAN_eV": -2.1, "reference_sites_in_r²SCAN": [{"neighbours": "4 O at 1.68 Å", "Bader_charge_e": 2.83}]}, {"line": "F 1s", "atom": "F3", "which": "the defect's own F", "neighbours_in_r²SCAN": "1 Si at 1.74 Å", "Bader_charge_in_r²SCAN_e": -0.88, "against": "the line of F_O(+1) in the same crystal", "shift_eV": {"r²SCAN": -7.7, "HSE06": -7.76, "PBEsol": -7.49}, "agreement_between_methods": "The three methods agree on the sign. They span 0.27 eV, or 4% of their mean size.", "parts_in_r²SCAN_eV": {"initial_state": -7.14, "screening": -0.56}, "alignment_and_images_included_in_r²SCAN_eV": -2.06, "reference_sites_in_r²SCAN": [{"neighbours": "2 Si at 1.74 to 1.77 Å", "Bader_charge_e": -0.88}]}, {"line": "Si 2p", "atom": "Si4", "which": "the Si whose bonds the defect changes most, or one of several such, which is on or near a site of its own, 1.3 Å from the nearest part of the defect", "neighbours_in_r²SCAN": "3 O at 1.66 to 1.72 Å, 1 F at 1.74 Å and 1 As at 2.50 Å", "Bader_charge_in_r²SCAN_e": 2.82, "against": "the line of Si in the perfect crystal", "shift_eV": {"r²SCAN": -2.64, "HSE06": -2.6, "PBEsol": -2.6}, "agreement_between_methods": "The three methods agree on the sign. They span 0.04 eV, or 2% of their mean size.", "parts_in_r²SCAN_eV": {"initial_state": -1.8, "screening": -0.84}, "alignment_and_images_included_in_r²SCAN_eV": -1.31, "reference_sites_in_r²SCAN": [{"neighbours": "4 O at 1.61 to 1.62 Å", "Bader_charge_e": 3.23}]}], "structure_in_r²SCAN": {"shape": "One O lies between the sites, with 2 Si at 1.61 to 1.81 Å. One As lies 0.32 Å from a 4-fold site of Si, with 2 O at 1.83 Å and 1 Si at 2.50 Å. One F lies between the sites, with 1 Si at 1.74 Å. A 2-fold site of O is empty, 3.82 Å from the O, 1.31 Å from the As and 1.55 Å from the F. A 2-fold site of O is empty, 1.51 Å from the O, 1.69 Å from the As and 3.26 Å from the F. The two empty sites are 2.62 Å apart. Of the host's other atoms, these have drawn together: Si–Si from 3.06 to 2.51 Å.", "largest_force_eV_per_Å": 0.02, "triplet_above_the_closed_shell_at_this_structure_and_k_point_eV": 2.8, "nearest_and_most_shifted_atoms": {"columns": "atom, x, y and z (Å from the defect's middle), Bader charge (e), and initial-state shift (eV; As 3d, F 1s, O 1s and Si 2p) from its own site in the perfect crystal, or for one of the defect's own atoms from its reference", "rows": ["O1 2.135 -0.950 0.425 -1.60 -3.00", "As2 -0.801 -0.661 -0.022 +0.93 -6.46", "F3 -0.725 1.871 -0.660 -0.88 -7.14", "Si4 -2.012 1.008 -1.440 +2.82 -1.80", "Si5 2.122 -1.305 1.998 +3.19 -2.02", "Si6 3.942 -1.006 0.300 +3.22 -1.66", "O7 -0.838 -2.037 -1.222 -1.42 -1.79", "O8 -1.928 -1.527 1.131 -1.43 -1.86", "O9 3.745 -1.538 1.956 -1.61 -2.38", "O10 -1.442 1.592 -2.919 -1.61 -1.98", "O11 -3.156 2.042 -0.812 -1.61 -1.94", "O12 3.911 0.444 -0.549 -1.60 -2.23", "O13 -3.110 -0.085 -2.185 -1.61 -2.24", "O14 4.004 -2.181 -0.875 -1.61 -1.91", "O15 1.750 -0.092 3.050 -1.62 -1.34", "O16 1.238 -2.571 2.516 -1.62 -1.18", "O17 5.628 -0.861 0.624 -1.60 -2.30"]}, "references": {"As_Si(+1)": "One As lies on a 4-fold site of Si, with 4 O at 1.68 Å.", "F_O(+1)": "One F lies on a 2-fold site of O, with 2 Si at 1.74 to 1.77 Å."}, "primitive_cell_Å": ["4.9192 0.0000 0.0000", "-2.4596 4.2602 0.0000", "0.0000 0.0000 5.4160"], "supercell_matrix": [[-2, 1, 0], [-2, -3, 0], [2, 1, 2]], "nearest_image_Å": 13}, "run_times": ["r²SCAN relaxation in VASP, with core levels and a triplet's single point, 2 runs (144 atoms): 907 to 1,418 s each on 16 vCPUs (AMD EPYC).", "r²SCAN relaxation of the perfect cell in VASP, with core levels and Bader charges (144 atoms): 271 s on 16 vCPUs (Intel Xeon).", "r²SCAN relaxation in VASP, with core levels, a triplet's single point and Bader charges (144 atoms): 1,133 s on 16 vCPUs (AMD EPYC).", "r²SCAN single point in VASP, and its Bader charges in critic2, 4 runs (144 atoms): 149 to 231 s each on 16 vCPUs (AMD EPYC, Intel Xeon).", "r²SCAN single points without a core hole and with each, in VASP, from a semilocal warm-up, 5 runs (144 atoms): 193 to 628 s each on 16 vCPUs (AMD EPYC, Intel Xeon).", "HSE06 single point without a core hole, in VASP, from a semilocal warm-up, 4 runs (144 atoms): 596 to 848 s each on 16 vCPUs (AMD EPYC).", "HSE06 single point with a core hole, in VASP, from a semilocal warm-up, 7 runs (144 atoms): 665 to 1,222 s each on 16 vCPUs (AMD EPYC, Intel Xeon).", "PBEsol single points without a core hole and with each, in VASP, from a semilocal warm-up, 5 runs (144 atoms): 118 to 476 s each on 16 vCPUs (AMD EPYC).", "PBEsol single point without a core hole, in VASP, from a semilocal warm-up (144 atoms): 74 s on 16 vCPUs (Intel Xeon)."]}